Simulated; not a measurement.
{"formula": "C10H16N4O5", "space_group": "C2/c", "property": "orbital make-up of the electronic states", "method": {"name": "r²SCAN+rVV10, with Löwdin's projections of the states", "program": "our DFT code", "known_error": "In our tests on 61 crystals, our DFT code and VASP agreed within 0.05 eV on a centre and 1 point on a share nine times in ten, but another choice of orbitals often changes a share by 10 to 60% of itself, and typically moves a centre by 0.1 eV, or by 0.3 for an early metal's d and 0.7 for a metal's p."}, "notes": ["Our DFT code projects the states on free atoms' orbitals, made orthogonal by Löwdin's method, and our own script averages over energy, so counts and shares are approximate.", "A shell's centre is the mean energy of the middle 80% of its filled states, over all its element's atoms, and its marks are the means around their 10% and 90% points. Its count includes its share of the bonds, so a formally empty shell has one too.", "Energies are from the valence-band top, and states are counted down to −12 eV. A shell may have gaps between its marks, so its centre is a mean and needn't be a level. Weight in a distant band can pull a mark far out, and the centre too.", "The shares of the highest filled and the lowest empty state are means over any states that are degenerate with them. Those within 0.3 eV can differ, since a flatter band nearby can outweigh that state.", "The rest of the states lies in shells that aren't named, such as most elements' outer s, or in no orbital, as between the atoms.", "The remaining notes are on the crystal's structure and ground state.", "In a crystal of molecules, the gap in r²SCAN+rVV10 was typically 35 to 45% narrower than by G₀W₀ in our tests."], "caution": "Some of these results are doubtful; see the notes after them.", "values": {"filled_shells": {"C 2p": {"electrons_per_atom": 2.6, "centre_eV": -5.14, "lower_mark_eV": -9.4, "upper_mark_eV": -0.8}, "H 1s": {"electrons_per_atom": 0.6, "centre_eV": -6.25, "lower_mark_eV": -10.3, "upper_mark_eV": -3.8}, "O 2p": {"electrons_per_atom": 4.8, "centre_eV": -3.1, "lower_mark_eV": -7.1, "upper_mark_eV": -0.5}, "N 2p": {"electrons_per_atom": 3.6, "centre_eV": -6.17, "lower_mark_eV": -10.9, "upper_mark_eV": -2.3}}, "shares_within_0.3_eV_of_the_valence_band_top_percent": {"C 2p": 46, "O 2p": 44, "N 2p": 3, "H 1s": 3, "the rest": 4}, "shares_within_0.3_eV_of_the_conduction_band_bottom_percent": {"C 2p": 47, "O 2p": 45, "H 1s": 2, "N 2p": 1, "the rest": 5}, "shares_of_the_highest_filled_state_percent": {"C 2p": 71, "O 2p": 20, "H 1s": 4, "N 2p": 3, "the rest": 2}, "shares_of_the_lowest_empty_state_percent": {"C 2p": 47, "O 2p": 44, "N 2p": 2, "H 1s": 2, "the rest": 5}}, "structure": {"cell": {"a": 8.981, "b": 13.484, "c": 10.41, "beta": 100.66}, "sites": [["C", "8f", 0.0973, 0.0823, 0.1186], ["C", "8f", 0.1329, 0.1773, 0.9098], ["C", "8f", 0.1621, 0.1034, 1.0006], ["C", "8f", 0.1889, 0.4172, 0.145], ["C", "8f", 0.2099, 0.2986, 0.5168], ["H", "8f", -0.0071, 0.1243, 0.1155], ["H", "8f", 0.0537, 0.238, 0.9017], ["H", "8f", 0.0601, 0.3815, 0.7036], ["H", "8f", 0.0717, 0.0034, 0.1254], ["H", "8f", 0.1077, 0.4486, 0.1978], ["H", "8f", 0.1762, 0.1033, 0.2073], ["H", "8f", 0.1863, 0.4792, 0.4915], ["H", "8f", 0.2282, 0.2059, 0.7386], ["O", "4e", 0, 0.5756, 0.25], ["O", "8f", 0.1831, 0.3046, 0.6314], ["O", "8f", 0.1794, 0.3625, 0.4291], ["N", "8f", 0.2269, 0.1628, 0.8212], ["N", "8f", 0.2258, 0.4541, 0.0363]], "relaxed_in": "r²SCAN+rVV10", "starting_structure": "a measured one from the Crystallography Open Database"}, "ground_state": {"method": "r²SCAN+rVV10", "program": "our DFT code", "energy_above_hull_meV_per_atom": 143, "magnetic_order": "none"}, "notes_on_the_results": {"notes": ["What a shell has below the lowest energy that is counted, as in the 2s bands of N, O and F, is left out, so its count can be short. That limit may run through a band here, so the marks and centres of H 1s and N 2p may depend on it."]}, "run_times": {"this_property": ["Our DFT code, r²SCAN+rVV10 single point with density of states (70 atoms, 48 k-points, 384-point k-mesh for the density of states): 2.0 min on 16 vCPUs (AMD EPYC)."]}}